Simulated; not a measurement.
{"formula": "Y2NiP2", "space_group": "P6_3/mmc", "property": "orbital make-up of the electronic states", "method": {"name": "r²SCAN, with Löwdin's projections of the states", "program": "our DFT code", "known_error": "In our tests on 61 crystals, our DFT code and VASP agreed within 0.05 eV on a centre and 1 point on a share nine times in ten, but another choice of orbitals often changes a share by 10 to 60% of itself, and typically moves a centre by 0.1 eV, or by 0.3 for an early metal's d and 0.7 for a metal's p."}, "notes": ["Our DFT code projects the states on free atoms' orbitals, made orthogonal by Löwdin's method, and our own script averages over energy, so counts and shares are approximate.", "A shell's centre is the mean energy of the middle 80% of its filled states, over all its element's atoms, and its marks are the means around their 10% and 90% points. Its count includes its share of the bonds, so a formally empty shell has one too.", "Energies are from the Fermi level, and states are counted down to −12 eV, or −17 for Y 4d and P 3p. A shell may have gaps between its marks, so its centre is a mean and needn't be a level. Weight in a distant band can pull a mark far out, and the centre too.", "Densities of states are of both spins, and are converged to about 5%, except beside narrow peaks and in dips. Those at the Fermi level are averaged over about 0.1 eV, so beside a steep edge they take in its tail.", "The rest of the states lies in shells that aren't named, such as most elements' outer s, or in no orbital, as between the atoms. Most metals' empty p shells aren't projected on, so their neighbours' counts and shares take in part of that weight.", "The d shell of Y is wide enough to take in part of the neighbours' states, so its weight in the filled states and at the Fermi level can be too high."], "values": {"filled_shells": {"Y 4d": {"electrons_per_atom": 2.0, "centre_eV": null, "lower_mark_eV": null, "upper_mark_eV": -0.8}, "Ni 3d": {"electrons_per_atom": 8.9, "centre_eV": -1.82, "lower_mark_eV": -3.8, "upper_mark_eV": -0.8}, "P 3p": {"electrons_per_atom": 4.0, "centre_eV": -3.26, "lower_mark_eV": -5.1, "upper_mark_eV": -1.3}}, "states_at_the_fermi_level_per_eV_per_atom": 0.31, "mean_states_per_eV_per_atom_in_ranges_from_the_fermi_level": {"−1.5 to 0 eV": 0.71, "−0.3 to 0 eV": 0.23, "0 to 0.3 eV": 0.36, "0 to 1.5 eV": 0.29}, "shares_at_the_fermi_level_percent": {"Y 4d": 57, "Ni 3d": 23, "P 3p": 12, "the rest": 9}, "states_at_the_fermi_level_per_eV_per_atom_of_its_element": {"Y 4d": 0.43, "Ni 3d": 0.35, "P 3p": 0.091}}, "structure": {"cell": {"a": 3.939, "c": 14.217}, "sites": [["Y", "4f", "1/3", "2/3", 0.6157], ["Ni", "2b", 0, 0, 0.25], ["P", "2a", 0, 0, 0], ["P", "2c", "1/3", "2/3", 0.25]], "relaxed_in": "r²SCAN", "starting_structure": "a calculated one from the Alexandria database"}, "ground_state": {"method": "r²SCAN", "program": "our DFT code", "energy_above_hull_meV_per_atom": 17, "magnetic_order": "none"}, "notes_on_the_results": {"notes": ["Part of Y 4d lies far down, among the s bands, which pull its lower mark down to −9.0 eV, and can pull its centre too, which comes out at −3.20 eV, so neither is given as a value.", "Within 1.5 eV of the Fermi level the density of states, per eV and atom and averaged over about 0.1 eV, is highest (1.22) at −0.90 eV. It stays above half of that from −2.43 to −0.63 eV, which reaches beyond those 1.5 eV. Within 1.5 eV of the Fermi level it is lowest (0.12) at +1.25 eV."]}, "run_times": {"this_property": ["Our DFT code, r²SCAN single point with density of states (10 atoms, 300 k-points, 1,805-point k-mesh for the density of states): 12 s on 16 vCPUs (AMD EPYC)."]}}